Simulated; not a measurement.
{"formula": "TmTe", "space_group": "Fm-3m", "property": "formation and cohesive energy", "units": {"formation energy": "eV per atom"}, "notes": ["The measured volume is a single paper's, mostly at room temperature, and other papers' can differ from it by 1 or 2%.", "These energies are for 0 K, without zero-point motion, and without spin–orbit coupling unless their method names it.", "The starting structure is a measured one from the Crystallography Open Database, with 2 atoms in the primitive cell.", "Its ground states have the 4f electrons of Tm in the valence, without multiplets, so a moment is a spin moment alone. The real Tm²⁺ ion also has a larger orbital moment.", "The ground states with a U are in r²SCAN+U (U = 5 eV on Tm), LDA+U (U = 5 eV on Tm), PBE+U (U = 5 eV on Tm) and PBEsol+U (U = 5 eV on Tm).", "Each ground state has the lowest of a few collinear magnetic orders, which needn't be the real crystal's.", "A method without structure_from relaxed the crystal itself. Its time sums all of its runs on this crystal, with any search of magnetic orders. A method with structure_from starts from that ground state, whose runs its time leaves out, and so does one with relaxed_again_from, which then relaxes the crystal by its own method. Runs on elements and free atoms, which many crystals share, are mostly left out too. Machines differ, so like runs' times can differ severalfold. K-points are counted before symmetry."], "notes_on_several_methods": [{"methods": "all", "note": "The formation energy may be measured from another state of elemental Tm than the real one, which is trivalent (Temmerman et al., arXiv:cond-mat/0610263). With 4f in the valence, our tests mostly made that metal partly or wholly divalent."}, {"methods": ["LDA", "BLYP", "PBE", "PBEsol", "revPBE", "RPBE", "r²SCAN", "r²SCAN+rVV10"], "note": "The ground state's runs didn't search the filling of the open d or f shell, so a state of lower energy, perhaps with a gap, may have been missed."}], "calculated": {"the local density approximation": [{"method": "LDA", "program": "dft", "notes": ["Its PAW files were made for PBE, and in tests two programs' LDA formation energies typically differed by 0.01 eV per atom, and by 0.02 in oxides."], "values": {"formation energy": -1.587}, "volume_above_measured_percent": -12.3, "magnetic_order": "ferromagnetic", "vCPU_hours": 0.97, "longest_run": "LDA single point (8 atoms, 256 k-points, spin-polarised, light settings): 4.9 min on 4 vCPUs (Intel Xeon)"}], "GGAs": [{"method": "BLYP", "program": "dft", "values": {"formation energy": -1.584}, "volume_above_measured_percent": 5.7, "magnetic_order": "ferromagnetic, undecided", "vCPU_hours": 3.7, "longest_run": "BLYP single point (8 atoms, 1,024 k-points, spin-polarised): 6.4 min on 16 vCPUs (Intel Xeon)"}, {"method": "PBE", "program": "dft", "values": {"formation energy": -1.545}, "volume_above_measured_percent": -2.3, "magnetic_order": "ferromagnetic", "vCPU_hours": 1.5, "longest_run": "PBE single point (8 atoms, 864 k-points, spin-polarised): 3.1 min on 16 vCPUs (Intel Xeon)"}, {"method": "PBEsol", "program": "dft", "values": {"formation energy": -1.562}, "volume_above_measured_percent": -8.6, "magnetic_order": "ferromagnetic", "vCPU_hours": 3.1, "longest_run": "PBEsol single point (8 atoms, 256 k-points, spin-polarised, light settings): 9.9 min on 4 vCPUs (Intel Xeon)"}, {"method": "revPBE", "program": "dft", "values": {"formation energy": -1.532}, "volume_above_measured_percent": 1.5, "magnetic_order": "ferromagnetic, undecided", "vCPU_hours": 1.2, "longest_run": "revPBE single point (8 atoms, 256 k-points, spin-polarised, light settings): 3.1 min on 4 vCPUs (Intel Xeon)"}, {"method": "RPBE", "program": "dft", "values": {"formation energy": -1.514}, "volume_above_measured_percent": 2.9, "magnetic_order": "ferromagnetic, undecided", "vCPU_hours": 0.84, "longest_run": "RPBE single point (4 atoms, 512 k-points, spin-polarised, light settings): 1.8 min on 4 vCPUs (Intel Xeon)"}], "meta-GGAs": [{"method": "r²SCAN", "program": "dft", "values": {"formation energy": -1.761}, "volume_above_measured_percent": -3.8, "magnetic_order": "antiferromagnetic", "vCPU_hours": 3.6, "longest_run": "r²SCAN single point (4 atoms, 512 k-points, spin-polarised, light settings): 5.8 min on 4 vCPUs (Intel Xeon)"}, {"method": "r²SCAN+rVV10", "program": "dft", "values": {"formation energy": -1.77}, "volume_above_measured_percent": -6.1, "magnetic_order": "antiferromagnetic, undecided", "vCPU_hours": 11, "longest_run": "r²SCAN+rVV10 single point (4 atoms, 2,048 k-points, spin-polarised): 6.8 min on 16 vCPUs (AMD EPYC)"}], "functionals with a Hubbard U": [{"method": "LDA+U", "program": "dft", "values": {"formation energy": -1.642}, "volume_above_measured_percent": -7.1, "magnetic_order": "ferromagnetic, undecided", "vCPU_hours": 1.1, "longest_run": "LDA+U relaxation (2 atoms, 12×12×12 k-mesh, spin-polarised, 7 steps): 2.0 min on 4 vCPUs (Intel Xeon)", "notes_on_the_results": {"notes": ["Its formation energy is from bcc Tm (space group Im-3m, not its usual form, antiferromagnetic in LDA+U) and trigonal Te (space group P3_121)."]}}, {"method": "PBE+U", "program": "dft", "values": {"formation energy": -1.591}, "volume_above_measured_percent": 3.4, "magnetic_order": "ferromagnetic, undecided", "vCPU_hours": 0.11, "longest_run": "PBE+U relaxation (2 atoms, 12×12×12 k-mesh, spin-polarised, 7 steps): 25 s on 4 vCPUs (AMD EPYC)"}, {"method": "PBEsol+U", "program": "dft", "values": {"formation energy": -1.609}, "volume_above_measured_percent": -3.1, "magnetic_order": "ferromagnetic, undecided", "vCPU_hours": 0.43, "longest_run": "PBEsol+U single point (8 atoms, 216 k-points, spin-polarised): 1.9 min on 4 vCPUs (Intel Xeon)", "notes_on_the_results": {"notes": ["Its formation energy is from bcc Tm (space group Im-3m, not its usual form, antiferromagnetic in PBEsol+U) and trigonal Te (space group P3_121)."]}}, {"method": "r²SCAN+U", "program": "dft", "values": {"formation energy": -1.903}, "volume_above_measured_percent": 1.6, "magnetic_order": "ferromagnetic, undecided", "vCPU_hours": 0.5, "longest_run": "r²SCAN+U relaxation (2 atoms, 12×12×12 k-mesh, spin-polarised, 7 steps): 82 s on 4 vCPUs (Intel Xeon)"}], "hybrid functionals": [{"method": "HSE06", "program": "dft", "values": {"formation energy": -1.814}, "volume_above_measured_percent": 3.6, "magnetic_order": "antiferromagnetic, undecided", "vCPU_hours": 48, "longest_run": "HSE06 relaxation (8 atoms, 128 k-points, spin-polarised, 5 steps): 30 min on 32 vCPUs (Intel Xeon)", "notes_on_the_results": {"notes": ["Its formation energy is from hcp Tm (space group P6_3/mmc, ferromagnetic in the lowest state that our search found in HSE06) and trigonal Te (space group P3_121)."]}}, {"method": "HSEsol", "program": "dft", "values": {"formation energy": -1.835}, "volume_above_measured_percent": -0.6, "magnetic_order": "antiferromagnetic, undecided", "vCPU_hours": 29, "longest_run": "HSEsol relaxation (8 atoms, 128 k-points, spin-polarised, 4 steps): 11 min on 32 vCPUs (Intel Xeon)", "notes_on_the_results": {"notes": ["Its formation energy is from hcp Tm (space group P6_3/mmc, ferromagnetic in the lowest state that our search found in HSEsol) and trigonal Te (space group P3_121)."]}}, {"method": "PBE0", "program": "dft", "values": {"formation energy": -1.823}, "volume_above_measured_percent": 3.6, "magnetic_order": "antiferromagnetic, undecided", "vCPU_hours": 50, "longest_run": "PBE0 relaxation (8 atoms, 128 k-points, spin-polarised, 5 steps): 39 min on 32 vCPUs (Intel Xeon)", "notes_on_the_results": {"notes": ["Its formation energy is from hcp Tm (space group P6_3/mmc, ferromagnetic in the lowest state that our search found in PBE0) and trigonal Te (space group P3_121)."]}}, {"method": "r²SCAN0", "program": "dft", "values": {"formation energy": -1.661}, "volume_above_measured_percent": 2.8, "magnetic_order": "antiferromagnetic, undecided", "vCPU_hours": 35, "longest_run": "r²SCAN0 relaxation (8 atoms, 128 k-points, spin-polarised, 5 steps): 23 min on 32 vCPUs (Intel Xeon)", "notes_on_the_results": {"notes": ["Its formation energy is from hcp Tm (space group P6_3/mmc, ferromagnetic in the lowest state that our search found in r²SCAN0) and trigonal Te (space group P3_121)."]}}, {"method": "r²SCANh", "program": "dft", "values": {"formation energy": -1.792}, "volume_above_measured_percent": -0.5, "magnetic_order": "ferrimagnetic, undecided", "vCPU_hours": 39, "longest_run": "r²SCANh relaxation (8 atoms, 128 k-points, spin-polarised, 4 steps): 30 min on 32 vCPUs (Intel Xeon)", "notes_on_the_results": {"notes": ["Its formation energy is from hcp Tm (space group P6_3/mmc, ferromagnetic in the lowest state that our search found in r²SCANh) and trigonal Te (space group P3_121).", "Its ground state is ferrimagnetic by opposed spins, unequal in size or number, on sites that are all alike in the starting structure."]}}]}, "without_a_value": [{"methods": ["B3LYP"], "why": "It ran, and gave no value of this that we count. Its report says: Elemental Tm couldn't be calculated in B3LYP, so there is no formation energy."}]}